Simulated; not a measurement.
{"formula": "TlTaS3", "space_group": "Pnma", "property": "a U for most anions' p and metals' d shells, and the gap", "method": {"name": "ACBN0, starting from the crystal as relaxed in r²SCAN", "program": "Octopus 16.4; Quantum ESPRESSO 7.5", "run_in": "PBEsol+U by ACBN0", "as_run": ["Octopus calculated a U, less its J, for each shell below, from its own orbitals and occupations by ACBN0, self-consistently in PBEsol, without spin or spin–orbit coupling and with no atom moved."], "by_quantity": ["band gap: PBEsol with ACBN0's U's"], "in_general": "ACBN0 gives most anions' p shells and most metals' filled or filling d shells a U, from their Hartree–Fock energy, self-consistently in PBEsol without spin–orbit coupling. Its orbitals aren't orthogonalised, which can change gaps by 1 eV. A magnet starts from its ground state's order, and its orbitals' states aren't searched. On 67 crystals, four magnetic, our tests missed measured gaps by 0.5 eV on average, and by up to 2.4. Octopus calculates the U's and the bands, and Quantum ESPRESSO checks the gap with the same U's. Our own scripts read the gaps from them."}, "notes": ["Octopus calculated a U, less its J, for each shell below, from its own orbitals and occupations by ACBN0, self-consistently in PBEsol, without spin or spin–orbit coupling and with no atom moved.", "The band edges were sought on the k-mesh, and at the ground state's own edges and nearest valleys."], "values": {"band_gap_by_ACBN0_in_eV": 0.65, "mean_U_of_the_most_electronegative_anion's_p_shell_by_ACBN0_in_eV": 4.1}, "structure": {"cell": {"a": 9.34, "b": 3.519, "c": 14.456}, "sites": [["Tl", "4c", 0.0253, 0.25, 0.1726], ["Ta", "4c", 0.3389, 0.25, 0.9305], ["S", "4c", 0.2461, 0.25, 0.7875], ["S", "4c", 0.3082, 0.25, 0.5], ["S", "4c", 0.479, 0.25, 0.0982]], "relaxed_in": "r²SCAN", "starting_structure": "a measured one from the Crystallography Open Database"}, "notes_on_the_results": {"notes": ["Hubbard U: Ta 5d 0.63, Tl 5d 13.87, S1 3p 3.79, S2 3p 4.12 and S3 3p 4.30 eV. No other shell gets one. A state counts towards a U by its share on that shell, so the U is smaller, often by half, where the shell's band mixes with another.", "Band gap: those U's give 0.65 eV (Quantum ESPRESSO, which checks it, gives 0.65 eV). It is indirect, and the least direct one is 0.67 eV. In plain PBEsol, on the same structure, the gap is 0.49 eV."]}, "run_times": {"this_calculation": ["Octopus, PBEsol ACBN0 self-consistent DFT+U ground state with a second run without U (20 atoms, 16 k-points, 22×56×86 real-space grid): 85 min on 16 vCPUs (AMD EPYC)."]}}